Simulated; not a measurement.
{"formula": "NiFe2(PO4)2", "space_group": "P2_1", "property": "magnetic ordering temperature, exchange couplings and magnons", "method": {"name": "r²SCAN+U (U = 2.4 eV on Ni and 2.5 eV on Fe) fit to collinear orders' energies, with a classical Monte Carlo", "program": "The DFT code and UppASD 6.0.2", "known_error": "On oxides and fluorides with a U it was mostly too low, and came within a quarter of the measured ordering temperature for 7 of 9 in our first test but only 1 of 11 in a second, where it gave 0.1 to 2 times the measured one, and it was far too high for a ferromagnetic iodide."}, "notes": ["These values belong to the calculated collinear order, which may well not be the real one, and another order would have others.", "The couplings are from the energies of collinear orders, with the relaxed crystal held. 70 runs were made, in cells of up to 52 atoms. The k-meshes have 16 to 36 points.", "The model leaves out anisotropy, which can hold a collinear order against a small gain.", "The Curie–Weiss temperature is much rougher than an ordering temperature, and can have the wrong sign where couplings compete.", "A coupling's neighbours are the number of such pairs that an atom of its first site has, on average.", "With a U the couplings and magnons may still be too strong. Classical spins order too low, which can hide that in the temperature.", "An element's sites are numbered as they come in the structure.", "The remaining notes are on the crystal's structure and ground state.", "In our tests on oxides, the gap in r²SCAN with a U missed measured ones by 0.5 eV on average, and was about as often too wide as too narrow.", "r²SCAN+U can choose the wrong magnetic order, or give one to a crystal that really has none."], "caution": "The crystal's structure or ground state is in some doubt; see the notes after the results.", "structure": {"cell": {"a": 5.957, "b": 4.794, "c": 10.302, "beta": 91.1}, "sites": [["Ni", "2a", 0.2413, 0, 0.0258], ["Fe", "2a", 0.2364, 0.5227, 0.5301], ["Fe", "2a", 0.4958, 0.0068, 0.7542], ["P", "2a", 0.2495, 0.437, 0.8534], ["P", "2a", 0.2611, 0.074, 0.3445], ["O", "2a", 0.0536, 0.3186, 0.9308], ["O", "2a", 0.0676, 0.1867, 0.4259], ["O", "2a", 0.2504, 0.3258, 0.7134], ["O", "2a", 0.257, 0.1873, 0.2047], ["O", "2a", 0.2669, 0.7562, 0.8574], ["O", "2a", 0.2781, 0.7557, 0.3491], ["O", "2a", 0.4603, 0.2881, 0.9194], ["O", "2a", 0.4719, 0.2206, 0.4095]], "relaxed_in": "r²SCAN+U (U = 2.4 eV on Ni and 2.5 eV on Fe)", "starting_structure": "a calculated one from the Materials Project"}, "values": {"neel_temperature_K": null, "mean_field_temperature_K": null, "curie_weiss_temperature_K": -34, "model_keeps_the_order": false, "magnon_bandwidth_meV": null, "mean_spins_with_what_they_induce_μB": {"Ni": 2.0, "Fe1": 4.0, "Fe2": 4.0}, "chief_couplings": [{"pair": "Ni–Fe2", "distance_Å": 3.21, "neighbours": 1, "spins": "opposed", "J_meV": 1.21}, {"pair": "Ni–Fe2", "distance_Å": 3.61, "neighbours": 1, "spins": "parallel", "J_meV": 0.12}, {"pair": "Ni–Fe2", "distance_Å": 3.65, "neighbours": 1, "spins": "parallel", "J_meV": -0.11}, {"pair": "Ni–Fe2", "distance_Å": 5.2, "neighbours": 1, "spins": "opposed", "J_meV": -0.01}, {"pair": "Ni–Fe2", "distance_Å": 5.51, "neighbours": 1, "spins": "parallel", "J_meV": 0.06}, {"pair": "Ni–Fe2", "distance_Å": 5.54, "neighbours": 1, "spins": "parallel", "J_meV": 0.04}, {"pair": "Ni–Fe2", "distance_Å": 5.74, "neighbours": 1, "spins": "opposed", "J_meV": -1.09}, {"pair": "Ni–Fe2", "distance_Å": 7.05, "neighbours": 1, "spins": "opposed", "J_meV": -0.13}, {"pair": "Fe1–Fe2", "distance_Å": 3.36, "neighbours": 1, "spins": "parallel", "J_meV": 1.39}, {"pair": "Fe1–Fe2", "distance_Å": 3.6, "neighbours": 1, "spins": "opposed", "J_meV": -1.52}, {"pair": "Fe1–Fe2", "distance_Å": 3.7, "neighbours": 1, "spins": "opposed", "J_meV": -0.65}, {"pair": "Fe1–Fe2", "distance_Å": 5.21, "neighbours": 1, "spins": "parallel", "J_meV": -0.01}, {"pair": "Fe1–Fe2", "distance_Å": 5.53, "neighbours": 1, "spins": "opposed", "J_meV": -0.06}, {"pair": "Fe1–Fe2", "distance_Å": 5.59, "neighbours": 1, "spins": "opposed", "J_meV": -0.03}, {"pair": "Fe1–Fe2", "distance_Å": 5.79, "neighbours": 1, "spins": "parallel", "J_meV": -0.87}, {"pair": "Fe1–Fe2", "distance_Å": 7.03, "neighbours": 1, "spins": "parallel", "J_meV": -0.08}, {"pair": "Fe1–Fe1", "distance_Å": 3.74, "neighbours": 2, "spins": "opposed", "J_meV": -2.8}, {"pair": "Fe1–Fe1", "distance_Å": 4.01, "neighbours": 2, "spins": "opposed", "J_meV": -1.98}, {"pair": "Fe1–Fe1", "distance_Å": 4.79, "neighbours": 2, "spins": "parallel", "J_meV": -0.06}, {"pair": "Fe1–Fe1", "distance_Å": 5.96, "neighbours": 2, "spins": "parallel", "J_meV": -0.83}, {"pair": "Ni–Ni", "distance_Å": 3.77, "neighbours": 2, "spins": "opposed", "J_meV": -1.56}, {"pair": "Ni–Ni", "distance_Å": 3.95, "neighbours": 2, "spins": "opposed", "J_meV": -1.37}, {"pair": "Ni–Ni", "distance_Å": 4.79, "neighbours": 2, "spins": "parallel", "J_meV": 0.08}, {"pair": "Ni–Ni", "distance_Å": 5.96, "neighbours": 2, "spins": "parallel", "J_meV": -1.21}, {"pair": "Fe2–Fe2", "distance_Å": 4.79, "neighbours": 2, "spins": "parallel", "J_meV": -0.37}, {"pair": "Fe2–Fe2", "distance_Å": 5.6, "neighbours": 2, "spins": "opposed", "J_meV": 0.06}, {"pair": "Fe2–Fe2", "distance_Å": 5.76, "neighbours": 2, "spins": "opposed", "J_meV": 0.04}, {"pair": "Fe2–Fe2", "distance_Å": 5.96, "neighbours": 2, "spins": "parallel", "J_meV": -0.03}, {"pair": "Ni–Fe1", "distance_Å": 5.44, "neighbours": 1, "spins": "opposed", "J_meV": -0.67}, {"pair": "Ni–Fe1", "distance_Å": 5.48, "neighbours": 1, "spins": "opposed", "J_meV": -1.52}, {"pair": "Ni–Fe1", "distance_Å": 5.6, "neighbours": 1, "spins": "parallel", "J_meV": 0.07}, {"pair": "Ni–Fe1", "distance_Å": 5.68, "neighbours": 1, "spins": "parallel", "J_meV": 0.04}, {"pair": "Ni–Fe1", "distance_Å": 5.68, "neighbours": 1, "spins": "parallel", "J_meV": -0.02}, {"pair": "Ni–Fe1", "distance_Å": 5.77, "neighbours": 1, "spins": "parallel", "J_meV": 0.09}, {"pair": "Ni–Fe1", "distance_Å": 6.57, "neighbours": 1, "spins": "opposed", "J_meV": -0.01}, {"pair": "Ni–Fe1", "distance_Å": 7.21, "neighbours": 1, "spins": "opposed", "J_meV": 0.01}]}, "ground_state": {"method": "r²SCAN+U", "program": "dft", "energy_above_hull_meV_per_atom": 15, "magnetic_order": "antiferromagnetic"}, "notes_on_the_results": {"notes": ["They are fitted to E = −Σ J e·e over pairs of unit vectors, so a positive J favours parallel spins. There are 38 couplings, out to 7.2 Å, which take in those of longer bonds. Of the couplings, 2 are too small to tell from none, and taken as none. The fit has no separate term for 4 bonds within that reach, the shortest at 5.80 Å, so their couplings are either missing or taken in by others. The fit misses the energies by 0.01 meV per spin, where those energies span 8.0 meV per spin.", "All of one atom's couplings add up to: Ni +6.07, Fe1 +12.8, Fe2 +1.79 meV. In such a sum each counts as positive where it favours this order. In the model, parallel spins lie 8.0 meV per spin above this order, with the structure held.", "Cooled in UppASD, the model ends in a spiral or canted state, 0.05 meV per spin below this order. That gain is 1.3% of the cooled state's energy. In that state the Ni–Fe2 pairs at 3.21 Å that are opposed in this order have a mean cosine of −0.36, and the Ni–Ni pairs at 5.96 Å that are parallel in this order have a mean cosine of +0.64.", "In a classical Monte Carlo (UppASD) the cooled state orders at 20 K, against 37 K in mean field. Since that state isn't the collinear order that was calculated, neither of its temperatures is given as a value.", "With the same couplings, quantum spins that all had one S would have mean-field and Curie–Weiss temperatures (S + 1)/S times as large as these classical ones. But the model's moments differ in size, and if the real spins do too, no such factor holds.", "The remaining notes are on the crystal's structure and ground state.", "The crystal lies 15 meV per atom above another structure of this formula, one from the Materials Project in space group P2_1/c."]}, "run_times": {"this_property": ["r²SCAN+U single point, 70 runs (spin-polarised): from 19 s (26 atoms, 36 k-points) to 52 s (52 atoms, 18 k-points) on 16 vCPUs (AMD EPYC), summing to 37 min.", "UppASD, classical Heisenberg Monte Carlo temperature scan with the model's ground state (6 spins and 72 couplings per cell, supercells of some thousands of spins): 40 s on 16 vCPUs (AMD EPYC).", "Together these used 9.9 vCPU-hours."]}}